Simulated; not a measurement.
{"title": "Selective deposition: a molecule's loss from a full layer of CF₃COOH [trifluoroacetic acid] on methylated amorphous SiO₂ (a model of SiOCH), with 2.8 Si–CH₃ and 1.4 OH per nm², by heat", "notation": "A star marks what is bound to the surface. Where an atom or a bond is called the face's, it may be the layer's.", "scope": "Only a few sorts of loss were searched, and “the by-product” is whatever leaves the layer. The molecule's going back as it came isn't among them. A step that takes a proton of the face's was tried only for a molecule with one nearby. No other isomer of what leaves was searched.", "series": [{"series": "Selective deposition: a molecule's loss from a layer of CF₃COOH [trifluoroacetic acid] on each surface, by heat", "what_changes": "the surface"}, {"series": "Selective deposition: a molecule's loss from a layer of each inhibitor on methylated amorphous SiO₂ (a model of SiOCH), with 2.8 Si–CH₃ and 1.4 OH per nm², by heat", "what_changes": "the inhibitor"}], "method": {"slab": "The slab was cut from a glass that the learned potential PET-MAD-S 1.6 quenched from the melt, and that r²SCAN+rVV10 relaxed to zero stress. Its lower part is held, and the cut bonds there are capped with H or OH. That potential chose which silanols to condense, and CH₃ then took the place of four of the six OH that were left. One OH lies in the open, and the other is sheltered, on a Si that also bears a CH₃. r²SCAN+rVV10 relaxed that, and found none of a learned potential's annealed forms lower. It carries a layer of C₂O₂F₃ from CF₃COOH, held by O–Si bonds, in place of some of the face's OH (CF₃COOH + OH* → C₂O₂F₃* + H₂O), with 1 in the cell, or 0.7 per nm². Learned potentials proposed that packing, and it's full by our own criterion. For each sort of loss up to three molecules were tried, from the half that the potential finds better held (or the nearest pairs, for a disulfide), and the easiest is given. A weaker one may go sooner, and the last ones later. For this record DFT relaxed all but the 34 held atoms of the slab's 114 (Si₂₉C₆H₁₉O₅₇F₃), in a periodic cell of 12.05 by 12.04 Å at 91° (1.45 nm²) that is 27.5 Å high.", "dft": "Plane-wave PAW DFT, with a cutoff of 570 eV (around which the plane waves fade out), the Γ point alone, Gaussian smearing of 0.01 eV and a dipole correction. Each gas is one molecule in a box, at the same cutoff. Structures were converged on r²SCAN+rVV10's own forces, to 0.03 eV/Å unless a doubt says otherwise, by our optimiser, in which a learned potential only chooses the next point. Each energy is then a single point with a search for lower electronic states, magnetic ones included. The values in HSE06-D3(BJ), optB88-vdW, rev-vdW-DF2 and ωB97M-V are such single points on r²SCAN+rVV10's structures, and not those methods' own minima or saddles.", "search_for_reactions": "The sorts of reaction were chosen by rule, from the molecule's groups and the face's sites. Each was searched with the potential PET-MAD (PET-MAD-S 1.6, learned from r²SCAN without spin), with D3(BJ) added, from many conformers at a few sites of each kind, by climbing from half-made bonds and by driving them. DFT followed the likeliest paths of the likeliest sorts, going by their tops and by how firmly their products are held. A product is its own path's, and a lower one may lie at another site. No barrier was searched for between the layer and a path's own start. A lower path, or another reaction altogether, may exist.", "warnings": "The optimiser's points go through the program's interface for dynamics, which can warn of a trajectory's energy whenever the search jumps to an unrelated structure. A real change of electronic state at a given structure shows against its single point, and is then listed as a doubt.", "states": "All of these are r²SCAN+rVV10's, unless a key names another method. An atom's number is its place in the cell, and a bonded neighbour is any atom within about 1.3 times the sum of the covalent radii, which at a saddle can be a mere contact. Energies count from the surface before the step, with any arriving gas far away. An imaginary wavenumber is from DFT's curvature along a direction that the optimiser's model gave, so its size is a lower limit. A slab's gap and edges are those of the whole thin slab at its k-points, surface states and underside included, so they aren't the material's own. Where a molecule has no bound empty level, its LUMO is a state of its box. The dipole is the whole cell's, and is positive where its positive end is on top. Positions are those of the molecule and the atoms that hold it, with the vacuum along +z."}, "known_errors": ["This method's transition states missed our check against measurements: r²SCAN+rVV10 put 18 of 19, mostly of small molecules on silicon and metals, lower against the gas than experiments do, and was off by 0.38 eV on average (76% of their mean size, or 3.7 decades in a rate at 250 °C), and rev-vdW-DF2 by 0.30 eV (59%). A second check judged r²SCAN+rVV10's mean errors by pass marks that we fixed beforehand. Its measurements are mostly of small molecules, and its desorptions mostly of weakly bound ones, near 200 K. The 55 free-energy barriers to desorption from metals were 22% off, mostly too high, which passes, but is no better than guessing one value for all (rev-vdW-DF2 was 30% off, mostly too low, and misses). Without Au and Ag r²SCAN+rVV10's error is 32%, which would miss. The 31 on bare oxides and graphite were 18% off, which passes (rev-vdW-DF2 was 29% off, and misses). The 20 prefactors of desorption were 1.5 decades off, mostly too high, which only just passes, but is no better than guessing one value for all. The 16 free-energy barriers to a first reaction on metals were 26% off, mostly too low, which misses (rev-vdW-DF2 was 26% off, mostly too low, and misses). The 14 free-energy barriers to a layer's decomposition on metals were 51% off, mostly too high, which misses, and is no better than guessing one value for all (rev-vdW-DF2 was 50% off, and misses). The worst was four times too high, in a perfect layer that left its fragments no free site, and 3 more layers gave no value. The 10 chances that a precursor reacts at a collision were 4.2 decades off, too high in 8, which misses, and is no better than guessing one value for all (rev-vdW-DF2 was 4.0 decades off, too high in 8, and misses). About half of those references are our estimates from the dose that saturates a face, whereas the calculation is for its best site. The 12 chances that H₂ or CH₄ reacts at a collision with a metal were 1.6 decades off, too high in 12, which passes (rev-vdW-DF2 was 1.0 decades off, too high in 10, and passes). The 43 full layers' densities were 27% off, which misses. On metals the outcome was right for 42 of 43 molecules that react on heating, and 18 of 27 that leave whole, which misses. Another 5 of its slowest cases hadn't ended. No rate was checked for a precursor of Mo, Ru or Hf, on a native oxide, or for any precursor on a layer.", "Outside the rates, energies are electronic ones, extrapolated to no smearing, with no zero-point, thermal or entropy terms and no spin–orbit coupling. They hold for this slab and coverage, and the slab's size wasn't varied for this case.", "The layer is one small, perfect patch, and its neighbours' rearranging adds noise to every energy. A molecule beside a gap, a step or an earlier loss may go much sooner. One that has made further bonds to the face or to its neighbours, which this layer leaves out, may go much later.", "These are calculated steps on ideal slabs, and no forecast of whether or where a film grows, even where the methods agree. A rule that we built on such steps called 22 of 50 published cases of selective deposition rightly (44%), where always saying “no selectivity” gets 25.", "The SiOCH slab may not be in its lowest form. "], "doubts": ["This is one patch of 1.5 nm² of one glass, whose sites differ from each other and from other patches'. It has strained small rings, and hollows about 5 Å deep. Its methyls are all on top, where a real low-k film also has them inside, and often pores."], "reactions": [{"sort": "leaving with a proton of the face's", "equation": "C₂F₃O₂* + H* → CF₃COOH", "reacting_bonds": {"where_the_path's_search_began": "with the proton of an OH bonded to one Si, for the first molecule that was tried", "bonds_to_form": ["H107–O110", "O106–Si71"], "bonds_to_break": ["O106–H107", "O110–Si71"]}, "outcome": "One saddle was found on the path. After that the atoms had to be dragged into the product's bonding, and fell out of it when they were let go, so the path's end is no minimum. The path's end lies 2.77 eV above the saddle.", "doubts": ["Some of these results are doubtful; see the notes after them."], "notes": ["Where two minima follow each other on the path, the saddle between them wasn't located. They can differ in conformation or in bonding."], "states": [{"state": "the path's start", "is": "a minimum", "energy_eV": 0.15, "lengths_Å": {"H107–O110": 3.42, "O106–Si71": 3.68, "O106–H107": 0.96, "O110–Si71": 1.68}}, {"state": "the saddle", "is": "a saddle", "energy_eV": 1.17, "lengths_Å": {"H107–O110": 2.55, "O106–Si71": 3.67, "O106–H107": 0.96, "O110–Si71": 2.03}, "angles_deg": {"O106–H107–O110": 131, "Si71–O110–H107": 97, "H107–O106–Si71": 69, "O110–Si71–O106": 62}, "imaginary_wavenumber_per_cm": 205, "bonded_neighbours_Å": {"Si71": "O65 1.60, O78 1.62, O66 1.64, O108 1.97, O110 2.03, C109 2.35", "O106": "H107 0.96, Si72 1.64", "H107": "O106 0.96", "O110": "C109 1.25, Si71 2.03"}, "bader_charges_e": {"Si71": 3.32, "O106": -1.44, "H107": 0.6, "O110": -1.29}, "gap_eV": {"r²SCAN+rVV10": 4.74, "HSE06-D3(BJ)": 6.03}, "dipole_e_Å": 0.14, "other_bonds_since_the_reactants": "Si71–O108 formed"}, {"state": "intermediate 1", "is": "a minimum", "energy_eV": 0.05, "lengths_Å": {"H107–O110": 1.98, "O106–Si71": 3.66, "O106–H107": 0.97, "O110–Si71": 3.07}, "other_bonds_since_the_reactants": "Si71–O108 formed"}, {"state": "the path's end", "is": "no minimum, but the point to which the atoms were dragged", "energy_eV": 3.95, "lengths_Å": {"H107–O110": 0.99, "O106–Si71": 2.15, "O106–H107": 1.94, "O110–Si71": 3.32}, "bonded_neighbours_Å": {"Si71": "O65 1.60, O78 1.60, O66 1.74, O108 1.78, O106 2.15", "O106": "Si72 1.66, Si71 2.15", "H107": "O110 0.99", "O110": "H107 0.99, C109 1.27"}, "bader_charges_e": {"Si71": 3.33, "O106": -1.6, "H107": 0.66, "O110": -1.18}, "gap_eV": {"r²SCAN+rVV10": 2.82, "HSE06-D3(BJ)": 4.08}, "dipole_e_Å": 0.44, "other_bonds_since_the_reactants": "Si71–O108 formed"}, {"state": "the leaving gas", "is": "a molecule of C₂HO₂F₃", "lengths_Å": {"H107–O110": 0.97}, "bonded_neighbours_Å": {"H107": "O110 0.97", "O110": "H107 0.97, C109 1.34"}, "bader_charges_e": {"H107": 0.61, "O110": -1.14}, "homo_lumo_gap_eV": {"r²SCAN+rVV10": 5.75, "HSE06-D3(BJ)": 7.22}}], "notes_on_the_results": {"doubts": ["The surface after the step isn't the equation's product, since O106–Si71 parted again as it relaxed."]}}], "rates": {"about": "Rates are by transition-state theory, from each named method's energies on r²SCAN+rVV10's structures, with a value for each temperature. The spread is the range of the methods' logarithms. rev-vdW-DF2 and optB88-vdW are close kin, so their agreement shows little. Gases are ideal, with their translation, rigid rotation, symmetry number and spin. Every site is taken to cover 0.2 nm², to match the calculated one, to ignore its neighbours and to trap each molecule that strikes it while it's empty. Desorption follows from that by detailed balance. “At once” marks a constant over kT/h, about 10¹³ s⁻¹, where this theory fails and no spread is given. A reaction's rate is how fast an unreacted site is converted for good, if that were its only reaction. A layer's group that leaves as a molecule counts as lost only once it's in the gas. Tunnelling, other conformers and a weakly bound molecule's free gliding are left out, so the spread isn't the whole error. These are single steps on an ideal face, and not rates of growth.", "celsius": [150, 250, 350, 450], "reactions": [{"equation": "C₂F₃O₂* + H* → CF₃COOH", "note": "No path was found, so it has no rate."}]}, "run_times": ["r²SCAN+rVV10 relaxation, with the learned potential PET-MAD choosing the steps, 2 runs (106 to 114 atoms): 95 to 136 s each on 16 vCPUs (AMD EPYC, Intel Xeon).", "r²SCAN+rVV10 single point, with a search for lower electronic states, 6 runs (106 to 114 atoms): 45 to 144 s each on 16 vCPUs (AMD EPYC, Intel Xeon).", "search for the step's paths with the learned potential PET-MAD and D3(BJ) (114 atoms): 4,051 s on 32 vCPUs (AMD EPYC).", "r²SCAN+rVV10 search for saddles and their ends in the DFT code, with the learned potential PET-MAD choosing the steps (114 atoms): 925 s on 16 vCPUs (AMD EPYC).", "r²SCAN+rVV10 relaxation of a molecule in the DFT code, with the learned potential PET-MAD choosing the steps (8 atoms): 67 s on 8 vCPUs (Intel Xeon).", "r²SCAN+rVV10 single point of a molecule in the DFT code, with a search for lower electronic states (8 atoms): 61 s on 8 vCPUs (Intel Xeon).", "rev-vdW-DF2 single point, with a search for lower electronic states, 2 runs (114 atoms): 35 to 140 s each on 16 vCPUs (AMD EPYC, Intel Xeon).", "optB88-vdW single point, with a search for lower electronic states, 2 runs (114 atoms): 36 to 44 s each on 16 vCPUs (AMD EPYC).", "HSE06-D3(BJ) single point, with a search for lower electronic states, 2 runs (114 atoms): 16 to 17 s each on one H100.", "ωB97M-V single point, with a search for lower electronic states, 2 runs (114 atoms): 30 to 32 s each on one H100.", "search for the lowest product with the learned potential PET-MAD and D3(BJ) (114 atoms): 208 s on 32 vCPUs (Intel Xeon).", "rev-vdW-DF2 single point of a molecule in the DFT code, with a search for lower electronic states (8 atoms): 59 s on 8 vCPUs (Intel Xeon).", "optB88-vdW single point of a molecule in the DFT code, with a search for lower electronic states (8 atoms): 60 s on 8 vCPUs (Intel Xeon).", "HSE06-D3(BJ) single point of a molecule in the DFT code, with a search for lower electronic states (8 atoms): 69 s on 8 vCPUs (Intel Xeon).", "ωB97M-V single point of a molecule in the DFT code, with a search for lower electronic states (8 atoms): 183 s on 8 vCPUs (Intel Xeon).", "rev-vdW-DF2 single points on 2 structures in the DFT code, with a search for lower electronic states (114 atoms): 157 s on 16 vCPUs (Intel Xeon).", "optB88-vdW single points on 2 structures in the DFT code, with a search for lower electronic states (114 atoms): 332 s on 16 vCPUs (Intel Xeon).", "HSE06-D3(BJ) single points on 2 structures in the DFT code, with a search for lower electronic states (114 atoms): 30 s on one H100.", "ωB97M-V single points on 2 structures in the DFT code, with a search for lower electronic states (114 atoms): 64 s on one H100."]}